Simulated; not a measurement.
{"material": "amorphous SiO₂/largely crystalline HfO₂ with an oxide layer of 50% Bi and 50% Sc, at 3.6×10¹⁴ cations/cm²", "family": "thinner and thicker dipole layers between amorphous silica and largely crystalline hafnia", "design": {"dopant": "Sc", "codopant": "Bi", "share": 50, "cations": 4}, "added_cations_1e14_per_cm2": {"Bi": 1.81, "Sc": 1.81}, "method": "Learned potentials made this structure. NEP89 quenched the two films, and PET-MAD relaxed them, and then, with every mass set to 25 u, melted the middle of the stack at 5000 K, held it at 3200 K for 4.5 ps, cooled it to 1400 K in 9 ps and then to 100 K, and relaxed it. r²SCAN at 500 eV (PAW, Γ point, dipole correction) then relaxed it for up to 12 steps, towards 0.12 eV/Å. Atoms tagged 0 stayed where the potentials put them, and those tagged 2 moved as one body. The undoped stacks' and crystalline oxides' values were calculated beforehand in the DFT code, with the same PAW files. A threshold shift is the vacuum step of a blank, which is the same stack with a layer of HfO₂, less this stack's. The blank's layer has as many cations as this one. What HSE06 adds to the blank is taken from a blank with eight. No cell was tested for whether bonds still join the silica to the hafnia.", "check_against_measurements": "At this dose the method failed its check. With La, Al and Y, mean shifts from the blank were 0.165 V off, where predicting no shift gives 0.166, though the three came out in the measured order. From the stack with no layer, which wasn't the check's zero, they were 0.05 V off. The measured values were interpolated or scaled from other doses, and the other elements and quantities are unchecked at this one. No measured shift was compared for Bi. Measured with Sc alone, in other stacks: −0.05 V for a whole film of its oxide, with fixed charge taken out (Adachi et al., ECS Transactions 11(4), 157, 2007).", "limits": "There is no silicon channel, gate metal or fixed charge, and the layer was put at the interface by hand. The potentials have no explicit long-range electrostatics. PET-MAD's energies favour large dipoles more than r²SCAN's do, so it probably exaggerates differences between layers. The slab's free faces can set its gap. The melt's height is fixed by an assumed volume for each oxide, which the added thickness mostly repeats.", "note": "This is one small glass. Its step scatters from glass to glass by 0.6 to 1.2 V, depending on the layer, so only the mean of many is a prediction. A state's shares are as the DFT code divides it among the atoms, and another division would give other shares.", "zero_of_the_shifts": "The blank only adds HfO₂ to HfO₂, which should shift nothing, yet its vacuum step lies 0.21 ± 0.05 V from that of the stack with no layer, for an unknown cause. So the zero of these shifts is unsure by about that much, and those from the blank were mostly more negative than the measured ones.", "threshold_shift_of_all_cells_V": {"mean": -0.332, "standard_error": 0.062, "cells": 126, "mean_from_the_stack_with_no_layer": -0.119}, "r2SCAN": {"vacuum_step_hafnia_less_silica_eV": -0.734, "slab_gap_eV": 2.867, "highest_filled_state_shares": {"O": 0.94, "Si": 0.0, "Hf": 0.06, "Bi": 0.0, "Sc": 0.0}, "lowest_empty_state_shares": {"O": 0.42, "Si": 0.01, "Hf": 0.06, "Bi": 0.5, "Sc": 0.01}, "threshold_shift_V": -1.257, "largest_force_left_eV_per_angstrom": 0.058, "dopants": {"Bi": {"effective_coordination_number": 3.46, "oxygen_bond_angstrom": 2.187, "share_of_its_oxygens_on_Si": 0.29, "share_of_its_oxygens_on_Hf": 0.57}, "Sc": {"effective_coordination_number": 5.01, "oxygen_bond_angstrom": 2.075, "share_of_its_oxygens_on_Si": 0.4, "share_of_its_oxygens_on_Hf": 0.7}}, "Si_O_Si_bridges": 44, "oxygens_on_one_Si": 8, "O_O_bonds": 0}, "structure_from_the_learned_potentials": {"cell_angstrom": [10.5, 10.5, 28.0], "elements": "O O O Si O O O Si Si Si O O O O Si O O O O O O O O O O Si Si O O O Si Si O Si O O Si O O O Si Si Si O Si O O Si O O O O O O O O Si O Si O O Si Si O Si O Si Si O Si O O O Hf O O Hf O O Hf O O O Hf O O Hf Hf Hf O O Hf Hf O O O Hf Hf O O O O O O O Hf O Hf Hf Hf O O O O O O O Hf O O Hf O O Hf O Hf O O O Hf Hf O Hf O O O O O O O O Hf Hf O O O Bi Bi O Sc Sc O O O", "tags": "1001110110101101100000101001101011100010000010100111001000101100001101112212211111121222211122112122221221111212122211112211211111112121122221211111111111", "positions_angstrom": [[7.287, 10.094, 11.99], [8.244, 7.063, 5.212], [1.873, 1.411, 7.031], [2.299, 5.087, 11.185], [8.819, 6.158, 11.756], [2.409, 6.369, 10.214], [1.326, 9.439, 7.3], [7.322, 6.18, 11.117], [9.729, 2.506, 9.703], [7.905, 9.722, 8.508], [8.221, 1.456, 13.091], [9.821, 8.393, 6.49], [6.595, 7.645, 11.237], [5.019, 3.207, 13.273], [4.308, 3.884, 6.421], [0.696, 8.745, 13.915], [5.066, 3.536, 10.541], [9.495, 9.501, 8.837], [7.973, 9.884, 5.297], [5.726, 4.216, 5.697], [7.394, 2.097, 5.564], [3.8, 10.243, 7.526], [10.01, 0.035, 11.753], [7.485, 3.846, 7.614], [7.443, 5.825, 9.518], [7.238, 3.66, 6.001], [0.405, 1.994, 6.781], [0.431, 2.237, 10.814], [6.34, 5.201, 11.995], [1.698, 5.361, 7.767], [3.082, 9.622, 11.245], [2.68, 9.256, 8.148], [2.547, 3.863, 10.117], [2.237, 8.219, 13.765], [8.487, 1.589, 10.33], [7.784, 0.582, 7.627], [1.443, 4.853, 6.237], [3.001, 4.612, 5.726], [3.596, 5.047, 12.181], [8.394, 4.509, 5.222], [8.338, 4.94, 8.472], [3.43, 1.327, 7.421], [1.965, 6.646, 8.706], [0.536, 7.417, 8.763], [6.272, 9.209, 11.047], [4.382, 4.26, 8.024], [9.285, 4.064, 9.528], [0.031, 8.687, 7.893], [7.431, 8.528, 7.469], [2.504, 9.537, 9.738], [2.705, 8.376, 12.216], [2.267, 0.434, 11.808], [0.649, 3.451, 6.144], [0.347, 5.81, 5.434], [6.777, 9.725, 9.616], [4.195, 2.248, 6.334], [9.213, 5.822, 5.749], [9.158, 5.789, 7.375], [5.032, 4.208, 12.031], [9.852, 1.128, 5.9], [2.665, 6.809, 14.4], [0.773, 1.08, 11.937], [8.248, 0.815, 6.073], [3.086, 7.684, 8.088], [8.273, 8.459, 6.054], [10.147, 2.132, 8.176], [9.908, 5.375, 12.718], [3.947, 3.426, 9.382], [3.798, 1.894, 8.893], [8.507, 0.696, 11.702], [10.034, 6.224, 14.106], [4.724, 9.651, 11.249], [9.249, 1.189, 20.512], [5.326, 10.026, 21.213], [8.413, 1.9, 17.913], [4.052, 2.883, 22.41], [5.525, 6.346, 20.9], [0.549, 10.489, 18.636], [9.671, 7.973, 20.127], [4.978, 4.381, 17.975], [3.122, 3.224, 17.809], [5.77, 9.64, 19.096], [3.052, 9.604, 17.836], [2.945, 7.909, 22.157], [2.023, 6.61, 19.301], [1.157, 4.559, 20.717], [5.419, 2.813, 20.87], [7.879, 1.146, 22.048], [0.487, 6.556, 20.7], [9.327, 3.94, 13.111], [5.692, 2.72, 18.801], [1.115, 0.113, 15.052], [2.705, 4.562, 22.02], [3.506, 9.864, 22.605], [9.034, 3.975, 20.154], [7.234, 7.204, 19.778], [0.086, 2.757, 20.977], [6.597, 0.876, 18.323], [6.124, 8.295, 21.702], [6.974, 6.134, 22.397], [3.911, 4.466, 20.374], [6.439, 4.532, 20.493], [0.55, 1.46, 16.596], [8.839, 9.668, 22.01], [1.25, 8.504, 21.247], [1.823, 4.585, 18.666], [0.933, 2.689, 19.0], [4.322, 9.938, 16.172], [7.096, 8.251, 18.045], [8.1, 7.768, 21.572], [8.097, 8.646, 14.182], [9.248, 2.816, 22.53], [8.37, 9.757, 18.774], [1.574, 2.892, 22.582], [1.675, 6.318, 22.461], [1.229, 0.9, 21.042], [5.133, 8.208, 16.951], [9.549, 7.843, 15.169], [0.722, 1.538, 13.529], [5.055, 6.258, 18.779], [10.336, 9.996, 20.448], [3.978, 7.936, 20.498], [5.48, 0.23, 14.537], [8.914, 3.872, 18.071], [6.262, 0.203, 22.788], [7.48, 10.458, 14.474], [5.141, 1.105, 16.947], [2.794, 0.967, 15.945], [8.311, 7.323, 16.689], [3.59, 7.682, 18.43], [9.455, 0.174, 17.291], [3.023, 5.795, 17.2], [8.011, 4.46, 21.895], [4.899, 4.269, 15.897], [6.542, 1.085, 20.483], [9.264, 3.921, 15.996], [0.037, 5.078, 18.093], [6.772, 2.899, 22.378], [9.404, 6.192, 21.908], [3.928, 1.087, 20.534], [4.13, 6.174, 22.419], [2.066, 1.268, 17.912], [2.804, 1.283, 22.181], [0.099, 9.213, 16.304], [9.319, 0.566, 15.183], [7.095, 4.628, 17.493], [2.86, 4.952, 15.285], [7.408, 4.775, 15.358], [7.351, 10.132, 16.595], [5.252, 2.246, 15.005], [9.386, 2.523, 14.467], [0.906, 5.171, 12.013], [2.918, 9.391, 14.692], [7.158, 2.628, 15.136]]}, "structure_after_r2SCAN": {"cell_angstrom": [10.5, 10.5, 28.0], "elements": "O O O Si O O O Si Si Si O O O O Si O O O O O O O O O O Si Si O O O Si Si O Si O O Si O O O Si Si Si O Si O O Si O O O O O O O O Si O Si O O Si Si O Si O Si Si O Si O O O Hf O O Hf O O Hf O O O Hf O O Hf Hf Hf O O Hf Hf O O O Hf Hf O O O O O O O Hf O Hf Hf Hf O O O O O O O Hf O O Hf O O Hf O Hf O O O Hf Hf O Hf O O O O O O O O Hf Hf O O O Bi Bi O Sc Sc O O O", "tags": "1001110110101101100000101001101011100010000010100111001000101100001101112212211111121222211122112122221221111212122211112211211111112121122221211111111111", "positions_angstrom": [[7.443, 10.197, 11.952], [8.244, 7.063, 5.212], [1.873, 1.411, 7.031], [2.371, 5.137, 11.181], [8.908, 6.348, 11.63], [2.453, 6.402, 10.196], [1.326, 9.439, 7.3], [7.386, 6.303, 11.058], [9.775, 2.563, 9.681], [7.905, 9.722, 8.508], [8.476, 1.623, 13.014], [9.821, 8.393, 6.49], [6.652, 7.757, 11.234], [5.148, 3.355, 13.247], [4.308, 3.884, 6.421], [0.977, 9.044, 13.859], [5.128, 3.574, 10.517], [9.495, 9.501, 8.837], [7.973, 9.884, 5.297], [5.726, 4.216, 5.697], [7.394, 2.097, 5.564], [3.8, 10.243, 7.526], [10.173, 0.13, 11.705], [7.485, 3.846, 7.614], [7.455, 5.883, 9.474], [7.238, 3.66, 6.001], [0.405, 1.994, 6.781], [0.514, 2.34, 10.74], [6.426, 5.307, 11.933], [1.698, 5.361, 7.767], [3.206, 9.728, 11.21], [2.68, 9.256, 8.148], [2.607, 3.891, 10.14], [2.488, 8.427, 13.756], [8.561, 1.631, 10.292], [7.784, 0.582, 7.627], [1.443, 4.853, 6.237], [3.001, 4.612, 5.726], [3.689, 5.14, 12.143], [8.394, 4.509, 5.222], [8.338, 4.94, 8.472], [3.43, 1.327, 7.421], [1.965, 6.646, 8.706], [0.536, 7.417, 8.763], [6.366, 9.334, 11.068], [4.382, 4.26, 8.024], [9.31, 4.11, 9.514], [0.031, 8.687, 7.893], [7.431, 8.528, 7.469], [2.573, 9.563, 9.736], [2.903, 8.476, 12.188], [2.401, 0.552, 11.741], [0.649, 3.451, 6.144], [0.347, 5.81, 5.434], [6.783, 9.788, 9.598], [4.195, 2.248, 6.334], [9.213, 5.822, 5.749], [9.158, 5.789, 7.375], [5.127, 4.31, 11.979], [9.852, 1.128, 5.9], [2.785, 7.009, 14.426], [0.911, 1.203, 11.857], [8.248, 0.815, 6.073], [3.086, 7.684, 8.088], [8.273, 8.459, 6.054], [10.147, 2.132, 8.176], [9.989, 5.618, 12.639], [3.983, 3.426, 9.387], [3.798, 1.894, 8.893], [8.66, 0.772, 11.671], [10.164, 6.543, 13.96], [4.837, 9.829, 11.26], [9.724, 1.655, 20.399], [5.801, 10.491, 21.1], [8.812, 2.33, 17.81], [4.527, 3.349, 22.298], [6.0, 6.812, 20.787], [0.98, 10.947, 18.516], [10.151, 8.438, 20.013], [5.467, 4.872, 17.851], [3.525, 3.638, 17.559], [6.183, 10.074, 19.0], [3.427, 9.998, 17.735], [3.42, 8.374, 22.044], [2.44, 7.046, 19.144], [1.632, 5.025, 20.605], [5.894, 3.279, 20.757], [8.354, 1.612, 21.936], [0.963, 7.021, 20.587], [9.307, 4.244, 13.102], [6.09, 3.17, 18.669], [1.449, 0.411, 14.954], [3.18, 5.028, 21.907], [3.981, 10.329, 22.493], [9.524, 4.45, 19.998], [7.72, 7.64, 19.689], [0.562, 3.223, 20.864], [6.973, 1.311, 18.216], [6.6, 8.76, 21.589], [7.449, 6.599, 22.285], [4.387, 4.932, 20.262], [6.915, 4.997, 20.38], [0.945, 1.847, 16.446], [9.314, 10.133, 21.898], [1.726, 8.97, 21.135], [2.283, 4.985, 18.544], [1.457, 3.095, 18.918], [4.653, 10.254, 16.05], [7.494, 8.667, 17.982], [8.575, 8.234, 21.459], [8.426, 8.974, 14.186], [9.723, 3.282, 22.417], [8.788, 10.185, 18.703], [2.049, 3.358, 22.47], [2.151, 6.783, 22.348], [1.704, 1.366, 20.929], [5.531, 8.611, 16.841], [9.89, 8.161, 15.124], [0.932, 1.782, 13.397], [5.568, 6.752, 18.669], [10.812, 10.462, 20.336], [4.454, 8.402, 20.386], [5.79, 0.518, 14.47], [9.327, 4.292, 17.907], [6.738, 0.669, 22.675], [7.786, 10.768, 14.496], [5.444, 1.438, 16.89], [3.171, 1.315, 15.738], [8.711, 7.727, 16.672], [4.024, 8.107, 18.348], [9.858, 0.579, 17.231], [3.586, 6.155, 17.143], [8.486, 4.925, 21.783], [5.344, 4.621, 15.768], [7.018, 1.55, 20.371], [9.606, 4.213, 15.837], [0.552, 5.376, 17.783], [7.248, 3.364, 22.266], [9.879, 6.658, 21.795], [4.404, 1.552, 20.422], [4.605, 6.64, 22.306], [2.495, 1.687, 17.738], [3.28, 1.748, 22.068], [0.459, 9.578, 16.241], [9.658, 0.879, 15.13], [7.513, 5.051, 17.329], [3.252, 5.157, 15.311], [7.747, 5.016, 15.116], [7.701, 10.546, 16.568], [5.52, 2.513, 15.003], [9.68, 2.769, 14.381], [0.967, 5.244, 11.98], [3.226, 9.607, 14.628], [7.464, 2.861, 15.049]]}, "run_times": ["melt and quench of 2 cells with the learned potential PET-MAD, 64 runs (154 atoms): 2,175 to 4,203 s each on 4 vCPUs (AMD EPYC, Intel Xeon).", "r²SCAN relaxation, 128 runs (154 atoms): 75 to 1,168 s each on 16 vCPUs (AMD EPYC, Intel Xeon).", "HSE06 single point, 4 runs (154 atoms): 345 to 671 s each on 16 vCPUs (AMD EPYC, Intel Xeon)."]}